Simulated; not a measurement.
{"formula": "BaZr0.762Sn0.238O3", "space_group": "Pm-3m", "property": "random alloy", "of": {"alloy": "BaZr1-xSnxO3", "x": 0.238}, "method": {"name": "r²SCAN on a special quasirandom cell of 105 atoms, at 0 K and without the entropy of mixing; the gap is HSE06's without spin–orbit coupling, self-consistent on one k-point, plus what a dense mesh adds in the end members, and with degenerate band edges averaged", "program": "The DFT code, and icet 4.0 for the arrangement", "known_error": "In our tests on seven alloys with a gap and no moments, whose interaction parameters were between 0 and 0.25 eV, those lay 0.03 eV from measured or fitted values on average, usually above."}, "notes": ["In our tests two codes' mixing energies differed by up to 1.3 meV per atom, which here would be 0.04 eV in the interaction parameter.", "The distances are means over each shared site's 6 nearest atoms.", "Our list of phases has no other structure of this formula, so none was compared."], "structure": {"cell": {"a": 4.187}, "sites": [["Ba", "1a", 0, 0, 0], [{"Zr": 0.762, "Sn": 0.238}, "1b", 0.5, 0.5, 0.5], ["O", "3c", 0, 0.5, 0.5]], "relaxed_in": "r²SCAN", "starting_structure": "one between the relaxed BaZrO3 and BaSnO3, both begun in the structure of BaZrO3, which is a measured one from the Crystallography Open Database"}, "values": {"band_gap_eV": null, "end_members_gaps_in_this_structure_eV": {"BaZrO3": 4.69, "BaSnO3": 2.51}, "mixing_energy_meV_per_atom": -10.3, "interaction_parameter_eV_per_shared_site": -0.284, "formation_energy_eV_per_atom": -3.336, "density_g_per_cm3": 6.41, "volume_Å3_per_atom": 14.68, "volume_above_vegards_law_percent": 0.0, "mean_nearest_neighbour_distances_Å": {"Zr–O": 2.1, "Sn–O": 2.08}}, "ground_state": {"method": "r²SCAN", "program": "dft", "energy_above_hull_meV_per_atom": 2}, "notes_on_the_results": {"notes": ["Its gap in HSE06 has no value. Taken as they stand, this cell's levels give 5.07 eV, but that is 0.9 eV above the line between the end members' gaps, and so small a cell probably lacks the clusters that would narrow it.", "Among measured and predicted phases the hull is of BaZrO3 (Pm-3m) and Ba2ZrSnO6 (Fm-3m), and lies 12 meV per atom below the end members in this structure, from which the mixing energy is taken.", "The structure is the supercell's average, in BaZrO3's symmetry, and the atoms lie up to 0.04 Å from its sites. A learned potential took the relaxation's first steps, and DFT finished it.", "The formation energy is relative to bcc Ba, grey Sn, ω-Zr (lower in r²SCAN than its usual form) and O₂ molecules."]}, "run_times": {"this_property": ["r²SCAN single point, 6 runs (5 atoms): from 3 s (500 k-points) to 8 s (168 k-points) on 4 vCPUs (AMD EPYC), summing to 33 s.", "r²SCAN relaxation, 2 runs (5 atoms, 128 k-points, 4 steps): 3 to 6 s each on 4 vCPUs (AMD EPYC).", "r²SCAN relaxation (105 atoms, 2×2×2 k-mesh, 6 steps): 88 s on 16 vCPUs (AMD EPYC).", "r²SCAN single point with band energies, 6 runs (5 atoms): from 2 s (128 k-points, bands at 4 k-points) to 9 s (128 k-points, bands at 49 k-points) on 4 vCPUs, summing to 30 s.", "r²SCAN single point with band energies (105 atoms, 1 k-point, bands at 2 k-points): 21 s on 16 vCPUs (AMD EPYC).", "The learned potential PET-MAD, first guess at the structure, which DFT may not use (5 atoms): 15 s on 4 vCPUs (AMD EPYC).", "The learned potential PET-MAD, relaxations of the shaken end members, with the choice of their supercell (105 atoms): 60 s on 4 vCPUs (Intel Xeon).", "HSE06 single point with band energies, 4 runs (5 atoms, bands at 2 k-points): from 7 s (5×5×5 k-mesh) to 12 s (21 k-points) on 16 vCPUs (AMD EPYC), summing to 37 s.", "icet and the learned potential PET-MAD, search for a special quasirandom structure, and its relaxation to start DFT from (105 atoms): 42 s on 4 vCPUs (Intel Xeon).", "r²SCAN+SOC single point with band energies, 2 runs (5 atoms, 21 k-points, bands at 2 k-points): 6 to 8 s each on 4 vCPUs (AMD EPYC).", "r²SCAN+SOC single point with band energies (105 atoms, 1 k-point, bands at 2 k-points): 92 s on 16 vCPUs (AMD EPYC).", "HSE06 single point with unfolded bands (105 atoms, 1 k-point, bands at 2 k-points): 19 min on 16 vCPUs (AMD EPYC).", "Together these used 6.4 vCPU-hours.", "Its runs, timed or not, include those on its pure end members."]}}